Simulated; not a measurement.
{"formula": "Ba3NpS6", "space_group": "R-3c", "property": "Mössbauer parameters", "of": {"nucleus": "237Np"}, "method": {"name": "r²SCAN+rVV10", "program": "dft", "known_error": "In our tests its isomer shifts missed 6 measured ones by 6 mm/s on average, of a range of 92."}, "notes": ["The parameters are for atoms at rest. They are calculated with harder PAW data than usual. Velocities are for the γ ray of 59.54 keV. The coupling is eQVzz, for the ground level's tabulated quadrupole moment Q of +3886 mb (Stone, IAEA, INDC(NDS)-0833, 2021).", "The isomer shift is against NpAl₂, from the density at the nucleus by a straight line that is fitted to the measured shifts of 6 sites. So few sites, of which only one is in a metal, make the known error itself unsure. The one of Np(VI) was missed by 16 mm/s when it was left out of the fit. We haven't compared this nucleus's calculated couplings with measured ones.", "Spin–orbit coupling is left out, which can move the gradients at and beside Np. In our tests it moved some heavy elements' by next to nothing, and Bi's in Bi₂Se₃ by over half.", "The gradients are those of the magnetic state, whose order, uneven filling of the orbitals or slight distortion can give a site a gradient or an asymmetry that the structure's symmetry forbids.", "The remaining notes are on the crystal's structure and ground state.", "A partly filled 5f shell has several states in r²SCAN, and a calculation can end in one that is up to 0.1 eV per atom above the lowest, with another gap and another ranking of the magnetic orders.", "The ground state's moments on neptunium are the spins alone, without the orbital moments that spin–orbit coupling brings. The real moments on neptunium, and their order, may be quite different, or they may vanish.", "r²SCAN puts the filled 5f levels of neptunium too high and the empty ones too low, so the real gap may be much wider than r²SCAN's.", "With spin–orbit coupling a gap in r²SCAN+rVV10 is usually too narrow, so it needn't be nearer the real one than the gap without.", "r²SCAN+rVV10 can choose the wrong magnetic order, or give one to a crystal that really has none."], "values": {"sites": {"Np": {"isomer_shift_mm_per_s": -36, "quadrupole_coupling_mm_per_s": null}}}, "structure": {"cell": {"a": 11.982, "c": 14.624}, "sites": [["Ba", "18e", 0.365, 0, 0.25], ["Np", "6b", 0, 0, 0], ["S", "36f", 0.0237, 0.1844, 0.4002]], "relaxed_in": "r²SCAN+rVV10", "starting_structure": "a calculated one from the Alexandria database"}, "ground_state": {"method": "r²SCAN+rVV10", "program": "dft", "energy_above_hull_meV_per_atom": 83, "magnetic_order": "antiferromagnetic"}, "notes_on_the_results": {"notes": ["At Np the calculation gives a quadrupole coupling eQVzz of −0.27 mm/s, from Vzz = −0.138 along c and η = 0, with Vzz in 10²¹ V/m².", "No quadrupole coupling is given as a value, since the f shell may be partly filled, and this calculation can't be relied on for which of its orbitals are filled.", "No hyperfine field is given, since at Np it usually comes mostly from the 5f electrons' orbital moment, which needs spin–orbit coupling."]}, "run_times": {"this_property": ["r²SCAN+rVV10 single point with electric field gradients (20 atoms, 80 k-points, spin-polarised, 800 eV cutoff): 4.6 min on 16 vCPUs (Intel Xeon)."]}}